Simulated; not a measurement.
{"formula": "YCuTeS", "space_group": "P2_1/c", "property": "point defect", "of": {"defect": "F on S's site"}, "method": {"name": "HSE06 supercell at one k-point, with the atoms held where r²SCAN left them after a search in PBEsol, and corrected for its size", "program": "VASP 6.6.1, with our DFT code for the band gap and the permittivities, and pydefect 0.10.1 for the correction"}, "notes": ["Charges from +1 to −1 were calculated, in a supercell of 48 atoms whose images lie 9.7 Å apart. There, at one mean-value k-point, away from Γ, VASP relaxed twelve defect structures with PBEsol, and then, with r²SCAN, the best at each charge that the defect held. A relaxation stops, often at its first step in the second functional, once it is predicted to gain under 4 meV more in the first or 8 meV in the second, and that gain is counted. One that runs out of steps may have up to 50 meV left. The size correction (after Kumagai and Oba) uses a static permittivity of 20 to 37 by axis.", "Only the nearest neighbours are listed, so longer bonds may be left out.", "A shallow level's depth isn't the hybrid's own, since the model takes its mass and permittivity from the study in r²SCAN.", "The remaining notes are on the crystal's structure and ground state.", "r²SCAN puts Cu's and Ag's filled d levels too high, so such a compound's gap is typically 0.6 to 1.1 eV too narrow, and can close.", "With spin–orbit coupling a gap in r²SCAN is usually too narrow, so it needn't be nearer the real one than the gap without."], "caution": "Some of these results are doubtful; see the notes after them.", "values": {"host_band_gap_eV": 1.13, "stable_charges": [1, 0], "transition_levels": [{"charges": "+1/0", "above_valence_band_eV": 1.13, "below_conduction_band_eV": 0.0, "kind": "shallow donor"}]}, "structure": {"cell": {"a": 6.309, "b": 7.42, "c": 7.441, "beta": 92.73}, "sites": [["Y", "4e", 0.1377, 0.0227, 0.2699], ["Cu", "4e", 0.4229, 0.6543, 0.4637], ["Te", "4e", 0.3791, 0.1115, 0.7242], ["S", "4e", 0.0774, 0.7322, 0.4993]], "relaxed_in": "r²SCAN", "starting_structure": "a guess, made by putting other elements into another crystal's structure, and relaxing or resizing it with learned potentials"}, "ground_state": {"method": "r²SCAN", "program": "our DFT code", "energy_above_hull_meV_per_atom": 35, "magnetic_order": "none"}, "notes_on_the_results": {"notes": ["VASP then ran HSE06 on three of the defect's structures and on the perfect cell, with the atoms held. Those are the states that were stable in r²SCAN or might become so, and the hybrid hasn't tested any other charge. The valence-band top is the perfect cell's highest level, moved by r²SCAN's step from its k-point to the true top, and the gap of 1.1 eV is HSE06's by our DFT code. These values leave out spin–orbit coupling, which narrows the ground state's gap by 0.10 eV.", "As the Fermi level rises through the gap, the defect's charge goes from +1 to 0. (+1/0) is shallow: no deeper state of its electron was found, and a hydrogen-like model with a calculated band mass of 0.45 free-electron masses binds it by under 0.01 eV. No negative state was found to be stable in the gap (though the crossing (+1/−1) lies only 0.25 eV inside the conduction band).", "Counting from the valence-band top, the study from r²SCAN's energies, in the same gap, has (+1/0) shallow, under 0.01 eV from the conduction-band bottom by a hydrogen-like model.", "At a charge of +1, it has 2 Y at 2.25 to 2.27 Å, where S had 1 Cu at 2.28 Å and 4 Y at 2.78 to 2.88 Å (of which 2 Y are now 3.57 to 3.62 Å away and 1 Cu is now 3.10 Å away), and lies 0.8 Å off the site.", "In HSE06 some of the charge is in a band at a charge of 0, so that state is left out.", "At a charge of −1 the extra electrons spread widely from each of the search's usual starting structures that settled in PBEsol, whose conduction band lies too low. So four distorted starting structures were relaxed again at a k-point where that band lies 0.26 eV higher. The lowest structure that kept those electrons localised was relaxed in r²SCAN at the usual k-point, and kept them there too.", "These further numbers aren't settled. A state at a charge of 0 isn't counted, since some of the charge is in a band. If it is counted, then by HSE06's own states, at +1, 0 and −1, (+1/0) lies 0.25 eV inside the conduction band. The energy of so spread an electron depends on the cell. At its one k-point, the perfect crystal's lowest empty level lies 0.45 eV above the conduction-band bottom, and the electron gains up to 0.13 eV by exchange with itself."], "on_the_method": {"known_error": "Twenty donors' levels were 0.13 eV from measured ones on average, but the eight deeper than 0.1 eV were 0.3 off and the worst 1.2."}}, "run_times": {"this_property": ["Our DFT code, r²SCAN single point (16 atoms, 36 k-points): 15 s on 4 vCPUs (Intel Xeon).", "Our DFT code, HSE06 single point with band energies (16 atoms, 54 k-points, bands at 1 k-point): 4.4 min on 16 vCPUs (AMD EPYC).", "Our DFT code, HSE06 single point (16 atoms, 54 k-points): 3.6 min on 16 vCPUs (AMD EPYC).", "Our DFT code, r²SCAN single point with band energies (16 atoms, 54 k-points, bands at 4 k-points): 19 s on 4 vCPUs (Intel Xeon).", "Our DFT code, r²SCAN DFPT Γ-point phonons, permittivity and Born charges with their ground state (16 atoms, 108 k-points, 441-point k-mesh for the density and further k-points of its own for the field's response): 6.4 min on 16 vCPUs (AMD EPYC).", "pydefect, finite-size charge corrections, 13 runs: 2 to 4 s each on 4 vCPUs, summing to 31 s.", "Its runs, timed or not, include those on the perfect crystal, and the semilocal search for the defect's structures."]}}